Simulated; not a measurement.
{"guest": "Ag", "face": "RuAl(100)", "about": "Ag in place of Ru, from the face inwards. That bears on whether it gathers at the face of a growing film of RuAl, or is buried in it. The face was cut from the crystal with a = 2.99 Å, with Al outermost.", "method": "Plane-wave PAW DFT in VASP 6.6.1, with its usual datasets at 450 eV. rev-vdW-DF2 made the structures, from the proposals of the learned potential PET-MAD. RPBE, BEEF-vdW and r²SCAN+rVV10 are single points on those, with all lengths scaled to each one's own lattice. The face is an ideal one, in a small cell with no other defect, and energies are electronic unless they say otherwise. The slab is Al40Ru32, 11.8 Å thick with its lowest 24 atoms held, in a cell of 0.72 nm² by 25.5 Å. Its k-mesh is 3×3 for structures and 4×4 shifted for energies, which are extrapolated from a Gaussian smearing of 0.2 eV, and have a dipole correction. The slab's runs have no spin, and each state was tested for a magnet from one start in rev-vdW-DF2. Against rev-vdW-DF2's, lengths are +1.0% in RPBE, +0.6% in BEEF-vdW, -0.4% in r²SCAN+rVV10. The guest is counted from solid Ag, and the atom that it replaces from solid Ru, which needn't be in equilibrium with this compound.", "search": "One Ru atom was replaced in each of 2 of its planes. At each site, PET-MAD relaxed 32 starts up to 1.5 Å off the site, and DFT the lowest one or two that stayed within 2.4 Å of it and left the other atoms on theirs. Any structure in which whole planes of the film had slid was set aside, even if lower, since these values are for the unfaulted film. The guest may be lower between the atoms, on top of the face, or where a neighbour has filled the site, none of which is sought here, and nor is any barrier.", "known_errors": ["Our check against measurements, mostly quoted ones, had only lone atoms in pure metals, with no halogen and only two on a lattice site. It added the interstitials' zero-point energies. For the deepest H's energy against the enthalpy of solution in the bulk, in 14 cases (H), rev-vdW-DF2 was off by a mean 0.11 eV (24% of their mean size), and by 21% in the changes between them, which met our mark. The first figure is 42% in RPBE, 52% in BEEF-vdW and 23% in r²SCAN+rVV10. For the face's state against the deepest, beside the enthalpy of segregation, in 15 cases (C, S, Si and H), rev-vdW-DF2 was off by a mean 0.29 eV (23% of their mean size), and by 56% in the changes between them, which missed our mark. The first figure is 25% in RPBE, 25% in BEEF-vdW and 30% in r²SCAN+rVV10. Those on a lattice site were off by 0.70 eV (50%) and 0.75 eV (79%), against measurements that we had marked beforehand as weak.", "In random samples, the differences between a case's states and tops moved by a mean 0.01 eV (1% of their mean size) and at most 0.10 eV, in 174 cases, with two more k-points each way in rev-vdW-DF2. Lone atoms' formation energies then moved by a mean 0.01 eV (1% of their mean size) and at most 0.14 eV, in 171 cases. The Bader charges' grid wasn't tested.", "Our DFT code, a second code with its own datasets, differed on the energies between states and tops by a mean 0.02 eV (1% of their mean size) and at most 0.14 eV, in 122 cases, and in r²SCAN+rVV10 by a mean 0.02 eV (1% of their mean size) and at most 0.15 eV, in 122 cases. It didn't repeat the formation energies.", "On lattice sites, a larger slab moved those differences in rev-vdW-DF2 by a mean 0.11 eV (13% of their mean size) and at most 0.53 eV, in 18 cases, and the formation energies by a mean 0.09 eV (5% of their mean size) and at most 0.59 eV, in 20 cases.", "Between the atoms, a larger slab moved those differences in rev-vdW-DF2 by a mean 0.08 eV (4% of their mean size) and at most 0.37 eV, in 9 cases, and the formation energies by a mean 0.05 eV (4% of their mean size) and at most 0.20 eV, in 9 cases.", "With three times the starts, on the same potential, 1 of 119 states and 1 of 15 tops were new or over 0.05 eV lower."], "sites": [{"site_under_the_outermost_atoms_Å": 1.3, "the_guest_lies": "in the site", "formation_energy_eV": {"rev-vdW-DF2": 1.16, "RPBE": 1.32, "BEEF-vdW": 1.45, "r²SCAN+rVV10": 1.37, "range": "0.29 eV, 22% of their mean size", "signs": "agree"}, "energy_over_that_at_4.3_Å_eV": {"rev-vdW-DF2": 0.68, "RPBE": 0.7, "BEEF-vdW": 0.73, "r²SCAN+rVV10": 0.84, "range": "0.16 eV, 22% of their mean size", "signs": "agree"}, "in_rev-vdW-DF2": {"move_off_the_site_Å": 0.05, "height_over_the_clean_face's_outermost_atoms_Å": -1.31, "nearest_neighbours_Å": {"Al": [2.65, 2.65, 2.65, 2.65, 2.7, 2.7, 2.7, 2.7], "Ru": [2.92, 2.92, 2.92, 2.92, 2.96]}, "bader_charge_e": -1.07, "largest_move_of_a_film_atom_Å": 0.17, "it_and_its_neighbours_Å": "Ag 0.00 0.00 -1.31; Al -2.23 0.00 0.13; Al 0.00 2.23 0.13; Al 0.00 -2.23 0.13; Al 2.23 0.00 0.13; Al 2.20 0.00 -2.87; Al 0.00 -2.20 -2.87; Al 0.00 2.20 -2.87; Al -2.20 0.00 -2.87; Ru 2.06 2.06 -1.19; Ru -2.06 -2.06 -1.19; Ru 2.06 -2.06 -1.19; Ru -2.06 2.06 -1.19; Ru 0.00 0.00 -4.27"}}, {"site_under_the_outermost_atoms_Å": 4.3, "the_guest_lies": "in the site", "formation_energy_eV": {"rev-vdW-DF2": 0.49, "RPBE": 0.61, "BEEF-vdW": 0.72, "r²SCAN+rVV10": 0.53, "range": "0.23 eV, 39% of their mean size", "signs": "agree"}, "in_rev-vdW-DF2": {"move_off_the_site_Å": 0.02, "height_over_the_clean_face's_outermost_atoms_Å": -4.28, "nearest_neighbours_Å": {"Al": [2.69, 2.69, 2.69, 2.69, 2.69, 2.69, 2.69, 2.69], "Ru": [2.95, 2.95, 2.95, 2.95, 2.96, 2.96]}, "bader_charge_e": -0.99, "largest_move_of_a_film_atom_Å": 0.12, "it_and_its_neighbours_Å": "Ag 0.00 0.00 -4.28; Al 0.00 2.20 -5.83; Al 2.20 0.00 -5.83; Al 0.00 -2.20 -5.83; Al -2.20 0.00 -5.83; Al 0.00 -2.21 -2.74; Al -2.21 0.00 -2.74; Al 2.21 0.00 -2.74; Al 0.00 2.21 -2.74; Ru -2.09 -2.09 -4.27; Ru 2.09 2.09 -4.27; Ru -2.09 2.09 -4.27; Ru 2.09 -2.09 -4.27; Ru 0.00 0.00 -7.24; Ru 0.00 0.00 -1.32"}}], "run_times": ["rev-vdW-DF2 single points on a crystal at several volumes in VASP, 3 runs (1 to 2 atoms): 347 to 379 s each on 16 vCPUs (AMD EPYC).", "RPBE single points on a crystal at several volumes in VASP, 3 runs (1 to 2 atoms): 27 to 45 s each on 16 vCPUs (AMD EPYC).", "BEEF-vdW single points on a crystal at several volumes in VASP, 3 runs (1 to 2 atoms): 378 to 414 s each on 16 vCPUs (AMD EPYC).", "r²SCAN+rVV10 single points on a crystal at several volumes in VASP, 3 runs (1 to 2 atoms): 96 to 132 s each on 16 vCPUs (AMD EPYC).", "a search with the learned potential PET-MAD, 3 runs (72 atoms): 38 to 58 s each on 16 vCPUs (AMD EPYC, Intel Xeon).", "rev-vdW-DF2 relaxation of a slab in VASP, with the learned potential PET-MAD choosing the steps, 4 runs (72 atoms): 831 to 1,344 s each on 16 vCPUs (AMD EPYC, Intel Xeon).", "rev-vdW-DF2 single point on a slab in VASP, with Bader's charges by critic2, 3 runs (72 atoms): 578 to 734 s each on 16 vCPUs (AMD EPYC, Intel Xeon).", "RPBE, BEEF-vdW and r²SCAN+rVV10 single points on a slab in VASP, 3 runs (72 atoms): 2,689 to 3,014 s each on 16 vCPUs (AMD EPYC, Intel Xeon).", "rev-vdW-DF2 test for spin in VASP, 3 runs (72 atoms): 1,700 to 2,073 s each on 16 vCPUs (AMD EPYC, Intel Xeon)."]}